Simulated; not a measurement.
{"formula": "La6Ge2C", "space_group": "P2_1/c", "property": "Bader charges", "method": {"name": "r²SCAN, with Bader's analysis of the density", "program": "our DFT code", "known_error": "In our tests on over 100 crystals, our DFT code's and VASP's mean charges of an element differed by 0.01 e in the median, and by about 0.3 e at most, in perchlorates, where our DFT code's match a calculation with all the electrons."}, "notes": ["Sites are numbered by element in the order of the structure's list, and are given only where an element's atoms differ by 0.05 e or more.", "A Bader charge is not an oxidation state: in a salt it's usually smaller, and in an alloy it also counts how the atoms share the space.", "Our own script averages the atoms' charges, and gives any maximum of the density on a bond between two like atoms of a non-metal or metalloid to those atoms.", "The remaining notes are on the crystal's structure and ground state.", "r²SCAN can give a metal moments that are too large, or that the real one lacks, and can choose the wrong order."], "caution": "Some of these results are doubtful; see the notes after them.", "structure": {"cell": {"a": 6.715, "b": 8.01, "c": 12.054, "beta": 121.83}, "sites": [["La", "4e", 0.1178, 0.0292, 0.2417], ["La", "4e", 0.2018, 0.6943, 0.0559], ["La", "4e", 0.3781, 0.1613, 0.0537], ["Ge", "4e", 0.3199, 0.1154, 0.749], ["C", "2a", 0, 0, 0]], "relaxed_in": "r²SCAN", "starting_structure": "a calculated one from the Alexandria database"}, "values": {"mean_charges_e": null}, "ground_state": {"method": "r²SCAN", "program": "our DFT code", "energy_above_hull_meV_per_atom": 16, "magnetic_order": "ferromagnetic", "kind_of_order_is_decided_in_this_method": false}, "notes_on_the_results": {"notes": ["A run for this analysis departs from the ground state's: a moment differs by 0.62 μB. So one of the two isn't converged, or they are in different states. For that reason its figures, which follow, don't count as the crystal's values.", "Bader charges, in e, as each element's mean: La +1.00, Ge −2.00 and C −1.99.", "Where an element's atoms differ, their charges by site are: La1 +1.09, La2 +0.84 and La3 +1.07.", "The atoms' regions have mean volumes, in Å³, of: La 30.6, Ge 36.6 and C 18.5.", "The remaining notes are on the crystal's structure and ground state.", "The magnetic order is undecided, since a rougher run with opposed spins, which are slight within the atomic spheres, ended near or below parallel spins and wasn't followed up."]}, "run_times": {"this_property": ["Our DFT code, r²SCAN single point with Bader charges, 2 runs (18 atoms, 160 k-points, spin-polarised): 3.8 to 33 min each on 16 vCPUs (AMD EPYC)."]}}